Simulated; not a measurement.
{"formula": "Bi2CuMnSe5", "space_group": "Cmc2_1", "property": "Bader charges", "method": {"name": "r²SCAN+rVV10, with Bader's analysis of the density", "program": "our DFT code", "known_error": "In our tests on over 100 crystals, our DFT code's and VASP's mean charges of an element differed by 0.01 e in the median, and by about 0.3 e at most, in perchlorates, where our DFT code's match a calculation with all the electrons."}, "notes": ["Sites are numbered by element in the order of the structure's list, and are given only where an element's atoms differ by 0.05 e or more.", "A Bader charge is not an oxidation state: in a salt it's usually smaller, and in an alloy it also counts how the atoms share the space.", "Our own script averages the atoms' charges, and gives any maximum of the density on a bond between two like atoms of a non-metal or metalloid to those atoms.", "Electrons between the atoms, as in an electride, count as an atom's unless the density has a maximum there.", "The values leave out spin–orbit coupling.", "The remaining notes are on the crystal's structure and ground state.", "Without a U, r²SCAN+rVV10 can turn an insulating sulfide or selenide with moments into a metal, as r²SCAN did GaV₄S₈ in our tests, though most such metals had no gap in HSE06 either.", "r²SCAN+rVV10 can give a metal moments that are too large, or that the real one lacks, and can choose the wrong order."], "values": {"mean_charges_e": {"Bi": 1.1, "Cu": 0.42, "Mn": 1.17, "Se": -0.76}, "charges_of_unlike_sites_e": {"Se1": -0.69, "Se2": -0.8, "Se3": -0.82, "Se4": -0.76, "Se5": -0.71}, "mean_basin_volumes_Å3": {"Bi": 24.5, "Cu": 13.3, "Mn": 11.8, "Se": 28.0}}, "structure": {"cell": {"a": 3.949, "b": 17.883, "c": 12.125}, "sites": [["Bi", "4a", 0, 0.1004, 0], ["Bi", "4a", 0, 0.1354, 0.3954], ["Cu", "4a", 0, 0.4179, 0.1873], ["Mn", "4a", 0, 0.1996, 0.7298], ["Se", "4a", 0, 0.0496, 0.7842], ["Se", "4a", 0, 0.2907, 0.3791], ["Se", "4a", 0, 0.3006, 0.0883], ["Se", "4a", 0, 0.3486, 0.7344], ["Se", "4a", 0, 0.4913, 0.0206]], "relaxed_in": "r²SCAN+rVV10", "starting_structure": "a calculated one from the Alexandria database"}, "ground_state": {"method": "r²SCAN+rVV10", "program": "our DFT code", "energy_above_hull_meV_per_atom": 65, "magnetic_order": "ferromagnetic"}, "run_times": {"this_property": ["Our DFT code, r²SCAN+rVV10 single point with Bader charges (18 atoms, 240 k-points, spin-polarised): 2.9 min on 16 vCPUs (AMD EPYC)."]}}